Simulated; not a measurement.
{"formula": "Cu2GeTe3", "space_group": "Imm2", "property": "pair of antisites", "of": {"defect": "Cu and Ge on each other's sites", "charge": 0}, "method": {"name": "r²SCAN+rVV10 supercell, relaxed in a fixed cell", "program": "dft", "known_error": "It wasn't checked against measurement; in seven tests a larger cell changed it by up to 0.34 eV, and may change it by more where the two atoms aren't neighbours or leave their sites."}, "notes": ["Two nearby atoms of unlike elements, from among Cu, Ge and Te, were exchanged in a supercell of 48 atoms that repeats every 10.4 Å, and all atoms were relaxed in the fixed cell.", "An element's sites are numbered in the order in which the structure lists them.", "The values leave out spin–orbit coupling.", "The remaining notes are on the crystal's structure and ground state.", "r²SCAN+rVV10 puts Cu's and Ag's filled d levels too high, so such a compound's gap is typically 0.6 to 1.1 eV too narrow, and can close."], "structure": {"cell": {"a": 4.272, "b": 12.591, "c": 5.883}, "sites": [["Cu", "4d", 0, 0.3326, 0], ["Ge", "2a", 0, 0, 0.0245], ["Te", "2b", 0, 0.5, 0.2434], ["Te", "4d", 0, 0.1729, 0.2673]], "relaxed_in": "r²SCAN+rVV10", "starting_structure": "a calculated one from the Materials Project"}, "values": {"energy_to_exchange_two_nearby_atoms_eV": 0.96}, "ground_state": {"method": "r²SCAN+rVV10", "program": "dft", "energy_above_hull_meV_per_atom": 15, "magnetic_order": "none"}, "notes_on_the_results": {"notes": ["The cheapest pair that stays exchanged is Cu–Ge (4.10 Å), whose exchange takes 0.96 eV.", "The mean distance to the atoms that were nearest to each site goes from 2.54 to 2.69 Å with Ge on Cu's site (4 Te) and from 2.65 to 2.53 Å with Cu on Ge's site (4 Te).", "A learned potential (PET-OMat) gave DFT its first guesses, and found no other low minimum by pushing the atoms around this pair, leaving aside any in which it goes back. Also relaxed: Cu–Ge (4.19 Å), 0.02 eV higher; Cu–Ge (4.30 Å), 0.18 eV higher; Ge–Te1 (2.70 Å), 0.67 eV higher; Ge–Te2 (5.00 Å), 1.35 eV higher; Ge–Te2 (4.88 Å), 1.79 eV higher; Ge–Te2 (4.96 Å), 1.83 eV higher. Part of that comparison is only on the relaxation's coarser k-points. Cu–Te2 (2.54 Å), Cu–Te2 (2.55 Å), Cu–Te1 (2.55 Å), Ge–Te2 (2.60 Å) and Cu–Te2 (4.98 Å) don't count, since on relaxing one of the two atoms goes back to its own site, or to another site of its element, or a like atom takes the site that it left. Further pairs were relaxed only with that potential, which puts Cu–Te1 (4.93 Å), Cu–Te1 (4.94 Å) and Cu–Te2 (4.76 Å) higher, though it can misrank them, but can't rule out Cu–Te1 (4.97 Å) and Cu–Te2 (4.99 Å)."]}, "run_times": {"this_property": ["The learned potential PET-OMat, relaxations of a supercell with an antisite pair, 2 runs (48 atoms): 37 s (8 defect positions) and 69 s (9 defect positions) on 16 vCPUs (Intel Xeon).", "r²SCAN+rVV10 relaxation in a fixed cell, 11 runs (48 atoms, 16 k-points): from 51 s (6 steps) to 5.8 min (20 steps) on 16 vCPUs, summing to 22 min.", "r²SCAN+rVV10 relaxation in a fixed cell, 3 runs (48 atoms, 16 k-points): from 6 s (5 steps) to 10 s (20 steps) on one H100 GPU, summing to 25 s.", "r²SCAN+rVV10 single point, 15 runs (48 atoms): from 59 s (16 k-points, spin-polarised) to 4.3 min (128 k-points) on 16 vCPUs, summing to 29 min.", "r²SCAN+rVV10 single point, 9 runs: from 12 s (6 atoms, 128 k-points) to 6.3 min (48 atoms, 16 k-points, spin-polarised) on 4 vCPUs, summing to 29 min.", "r²SCAN+rVV10 single point, 5 runs (48 atoms): from 6 s (16 k-points, spin-polarised) to 9 s (128 k-points) on one H100 GPU, summing to 34 s.", "Together these used 16 vCPU-hours and 58 s of an H100.", "Its runs, timed or not, include those on the perfect crystal."]}}